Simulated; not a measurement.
{"formula": "C15H8F2O", "space_group": "Pmn2_1", "property": "effective masses", "method": {"name": "r²SCAN+rVV10 without spin–orbit coupling or phonons, as the bare bands' conductivity masses, averaged over each edge's carriers at 300 K", "program": "The DFT code and BoltzTraP2 26.3.1"}, "notes": ["A carrier's mass is the harmonic mean over directions.", "The distance to the next band is the least at one k-point, among the states within 0.1 eV of the edge.", "A density-of-states mass gives the effective density of states at 300 K, and can lie under the conductivity mass where a band isn't parabolic.", "Values are capped at 50 mₑ. A heavier mass is only rough, and the interpolation's noise can make it far too light.", "Coordinates of k are in the reciprocal axes of the conventional cell.", "The remaining notes are on the crystal's structure and ground state.", "In a crystal of molecules, the gap in r²SCAN+rVV10 was typically 35 to 45% narrower than by G₀W₀ in our tests."], "caution": "Some of these results are doubtful; see the notes after them.", "structure": {"cell": {"a": 24.666, "b": 3.718, "c": 5.974}, "sites": [["C", "2a", 0, 0.1374, 0], ["C", "4b", 0.0278, 0.9868, 0.1842], ["C", "4b", 0.0781, 0.8879, 0.2871], ["C", "4b", 0.0807, 0.7297, 0.4997], ["C", "4b", 0.1262, 0.9531, 0.168], ["C", "4b", 0.1305, 0.6371, 0.5904], ["C", "4b", 0.1769, 0.7031, 0.4668], ["C", "4b", 0.1761, 0.8604, 0.2567], ["H", "4b", 0.0443, 0.6752, 0.5944], ["H", "4b", 0.1236, 0.0764, 0.0041], ["H", "4b", 0.1335, 0.5123, 0.7536], ["H", "4b", 0.2136, 0.9076, 0.1675], ["O", "2a", 0, 0.2857, 0.817], ["F", "4b", 0.2251, 0.6077, 0.5549]], "relaxed_in": "r²SCAN+rVV10", "starting_structure": "a measured one from the Crystallography Open Database"}, "values": {"electron_mass_mₑ": 11, "electron_masses_by_direction_mₑ": {"along b": 3.6, "along c": "over 50", "along a": "over 50"}, "electron_density_of_states_mass_mₑ": 12, "effective_density_of_conduction_states_at_300_K_per_cm3": 1e+21, "conduction_bottom_at": "zone-boundary point k = (0.5, 0.5, 0.5)", "distance_to_the_next_conduction_band_eV": 0.0, "hole_mass_mₑ": "over 50", "hole_masses_by_direction_mₑ": {"along b": 19, "along c": "over 50", "along a": "over 50"}, "hole_density_of_states_mass_mₑ": 20, "effective_density_of_valence_states_at_300_K_per_cm3": 2.2e+21, "valence_top_at": "zone-boundary point k = (0.5, 0, 0.5)", "distance_to_the_next_valence_band_eV": 0.0}, "ground_state": {"method": "r²SCAN+rVV10", "program": "dft", "energy_above_hull_meV_per_atom": 326, "magnetic_order": "none"}, "notes_on_the_results": {"notes": ["Electrons, whose edge lies at the zone-boundary point k = (0.5, 0.5, 0.5): 3.58 mₑ along b, 320 along c and 3400 along a, with a harmonic mean of 10.6. Their density-of-states mass, with all bands and valleys, is 11.8 mₑ. Two bands meet at the edge, to within 5 meV.", "Holes, whose edge lies at the zone-boundary point k = (0.5, 0, 0.5): 18.8 mₑ along b, 370 along c and over 11000 along a, with a harmonic mean of 54. Their density-of-states mass, with all bands and valleys, is 19.7 mₑ. Two bands meet at the edge, to within 5 meV.", "HSE06 puts the valence top at Γ, so the holes' masses may differ from these."], "on_the_method": {"known_error": "We have no test on crystals of molecules or on bands as narrow as its electrons' and holes', whose masses depend strongly on the functional, and whose real carriers often hop as small polarons."}}, "run_times": {"this_property": ["r²SCAN+rVV10 single point with band energies, 5 runs (52 atoms, 20 k-points): from 9 s (bands at 1 k-point) to 87 s (bands at 320 k-points) on 16 vCPUs (AMD EPYC), summing to 3.7 min.", "BoltzTraP2, band interpolation and Boltzmann transport (52 atoms, 6 bands, 70 irreducible k-points): 3 s on 4 vCPUs (AMD EPYC).", "Together these used 60 vCPU-minutes."]}}